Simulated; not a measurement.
{"formula": "LiBaCl3", "space_group": "Pm-3m", "property": "effective masses", "method": {"name": "r²SCAN without spin–orbit coupling or phonons, as the bare bands' conductivity masses, averaged over each edge's carriers at 300 K", "program": "The DFT code and BoltzTraP2 26.3.1", "known_error": "In our tests against HSE06 with spin–orbit coupling, r²SCAN's mean masses were 8% off for the electrons of 12 semiconductors and 13% off for the holes of nine, which were mostly too light."}, "notes": ["The distance to the next band is the least at one k-point, among the states within 0.1 eV of the edge.", "Spin–orbit coupling splits a degenerate valence top, and in our tests on nine cubic crystals made the holes' density-of-states mass 1.8 times lighter.", "The remaining notes are on the crystal's structure and ground state.", "The gap of a halide in r²SCAN is typically 25 to 35% too narrow, by our tests."], "structure": {"cell": {"a": 4.863}, "sites": [["Li", "1a", 0, 0, 0], ["Ba", "1b", 0.5, 0.5, 0.5], ["Cl", "3d", 0.5, 0, 0]], "relaxed_in": "r²SCAN", "starting_structure": "a calculated one from the Alexandria database"}, "values": {"electron_mass_mₑ": 0.52, "electron_density_of_states_mass_mₑ": 0.82, "effective_density_of_conduction_states_at_300_K_per_cm3": 1.9e+19, "conduction_bottom_at": "Γ", "distance_to_the_next_conduction_band_eV": 0.0, "hole_mass_mₑ": 2.0, "hole_density_of_states_mass_mₑ": 7.2, "effective_density_of_valence_states_at_300_K_per_cm3": 4.9e+20, "valence_top_at": "R", "distance_to_the_next_valence_band_eV": 0.0}, "ground_state": {"method": "r²SCAN", "program": "dft", "energy_above_hull_meV_per_atom": 56, "magnetic_order": "none"}, "notes_on_the_results": {"notes": ["Two bands meet at the conduction bottom, to within 5 meV.", "Three bands meet at the valence top, to within 5 meV."]}, "run_times": {"this_property": ["r²SCAN single point with band energies, 6 runs (5 atoms, 5×5×5 k-mesh): from 5 s (bands at 28 k-points) to 11 s (bands at 320 k-points) on 4 vCPUs (Intel Xeon), summing to 47 s.", "BoltzTraP2, band interpolation and Boltzmann transport (5 atoms, 7 bands, 518 irreducible k-points): 22 s on 4 vCPUs (AMD EPYC).", "Together these used 4.6 vCPU-minutes."]}}